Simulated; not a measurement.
{"formula": "Rb2MnF6", "space_group": "P6_3mc", "property": "effective masses", "method": {"name": "r²SCAN+U without spin–orbit coupling or phonons, as the bare bands' conductivity masses, averaged over each edge's carriers at 300 K", "program": "The DFT code and BoltzTraP2 26.3.1"}, "notes": ["A carrier's mass is the harmonic mean over directions.", "The distance to the next band is the least at one k-point, among the states within 0.1 eV of the edge.", "A density-of-states mass is that of one band with both spins which would hold as many carriers.", "The moments are held in their order, which a real crystal may have lost at 300 K. Another order, even of nearly the same energy, can halve or double a heavy mass.", "Values are capped at 50 mₑ. A heavier mass is only rough, and the interpolation's noise can make it far too light.", "These masses can depend strongly on the U, and with the same U two codes differed by a quarter in one of our tests. Real carriers in such a crystal may hop as small polarons, which are left out.", "The remaining notes are on the crystal's structure and ground state.", "In our tests on five chlorides and bromides, the gap in r²SCAN with a U was up to 1.5 eV too narrow. We have tested no fluoride, whose gap may be several eV too narrow.", "r²SCAN+U can choose the wrong magnetic order, or give one to a crystal that really has none."], "caution": "Some of these results are doubtful; see the notes after them.", "structure": {"cell": {"a": 5.91, "c": 9.6}, "sites": [["Rb", "2a", 0, 0, 0], ["Rb", "2b", "1/3", "2/3", 0.2257], ["Mn", "2b", "1/3", "2/3", 0.8437], ["F", "6c", 0.1857, 0.8143, 0.7387], ["F", "6c", 0.477, 0.523, 0.9543]], "relaxed_in": "r²SCAN+U (U = 1.7 eV on Mn)", "starting_structure": "a measured one from the Crystallography Open Database"}, "values": {"electron_mass_mₑ": 14, "electron_masses_by_direction_mₑ": {"in the ab plane": 9.3, "along c": "over 50"}, "electron_density_of_states_mass_mₑ": 17, "effective_density_of_conduction_states_at_300_K_per_cm3": 1.8e+21, "conduction_bottom_at": "L", "distance_to_the_next_conduction_band_of_its_spin_eV": 0.0, "distance_to_the_conduction_bottom_of_the_other_spin_eV": 0.66, "hole_mass_mₑ": 44, "hole_masses_by_direction_mₑ": {"in the ab plane": 38, "along c": "over 50"}, "hole_density_of_states_mass_mₑ": 33, "effective_density_of_valence_states_at_300_K_per_cm3": 4.8e+21, "valence_top_at": "M", "distance_to_the_next_valence_band_of_its_spin_eV": 0.0, "distance_to_the_valence_top_of_the_other_spin_eV": 0.22}, "ground_state": {"method": "r²SCAN+U", "program": "dft", "energy_above_hull_meV_per_atom": 0, "magnetic_order": "ferromagnetic", "kind_of_order_is_decided_in_this_method": false}, "notes_on_the_results": {"notes": ["The conduction band comes within 0.02 eV of its bottom at M too.", "Electrons, whose edge lies at L: 9.31 mₑ in the ab plane and 360 along c, with a harmonic mean of 13.8. Their band comes within 0.02 eV of that edge at M, where the gap counts as direct. Their density-of-states mass, that of one band with both spins which would hold as many carriers as all their valleys do, is 17.4 mₑ. Two bands of one spin meet at the edge. The other spin's edge lies about 0.66 eV higher.", "Holes, whose edge lies at M: 38.0 mₑ in the ab plane and 64 along c, with a harmonic mean of 44.0. Their density-of-states mass, that of one band with both spins which would hold as many carriers as all their valleys do, is 33.2 mₑ. At the edge's own wavevector, the next band of its spin lies 0.02 eV lower. Among the states within 0.1 eV of the edge, that vertical distance falls to zero. The other spin's edge lies about 0.22 eV lower.", "A check of the slopes at some points suggests that the interpolation makes the holes about 8% too heavy.", "The remaining notes are on the crystal's structure and ground state.", "The magnetic order is undecided, since the lowest states are too close to rank with confidence."], "on_the_method": {"known_error": "We have no test on magnets or on bands as narrow as its electrons' and holes', whose masses depend strongly on the functional and the U, and whose real carriers often hop as small polarons."}}, "run_times": {"this_property": ["r²SCAN+U single point with band energies, 5 runs (18 atoms, 192 k-points, spin-polarised): from 18 s (bands at 1 k-point) to 2.5 min (bands at 320 k-points) on 16 vCPUs (AMD EPYC), summing to 5.1 min.", "BoltzTraP2, band interpolation and Boltzmann transport (18 atoms, 22 bands, 24 irreducible k-points): 11 s on 4 vCPUs (AMD EPYC).", "Together these used 82 vCPU-minutes."]}}